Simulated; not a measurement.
{"property": "hyperfine couplings of a paramagnetic defect, as ESR and ENDOR would see them", "host": "bulk hexagonal BN", "formula": "BN", "defect": "C on a site of B next to Mg on a site of B", "symbol": "C_B–Mg_B", "charge": -1, "spin_S": "1/2", "method": "Every coupling is calculated by DFT, and not measured, in the plane-wave PAW program VASP 6.6.1 (a patched build), with the tensors as in Szász, Hornos, Marsman and Gali (Phys. Rev. B 88, 075202). Each is under its method's name: the screened hybrid HSE06; DD-PBE0, an unscreened hybrid with a share of 1/ε∞ = 0.262 of exact exchange (with ε∞ from r²SCAN in our DFT code); the meta-GGA r²SCAN; or the GGA PBEsol. With less exact exchange a trapped carrier tends to spread further. The cell has 168 sites, on the measured lattice (Wyckoff, Crystal Structures, volume 1, 1963), with the Γ point alone, a cutoff of 405 eV and the PAW files B, C, Mg_pv and N. The starting structure and the spin came from an earlier search over sites, shapes and spins, in r²SCAN and HSE06 in our DFT code. HSE06 relaxed it at that spin, aiming at forces under 0.05 eV/Å. Each method was then made self-consistent at that one structure and spin, from HSE06's orbitals. The contact term includes VASP's perturbative term for the core's polarisation at B, C and N, which VASP finds with a GGA's potential in every method. It leaves out the frozen core's polarisation at Mg. The calculation is scalar-relativistic, with no spin–orbit coupling, and so has no g shift and no orbital term. It has no vibrations either. Nuclear spins, moments and abundances are from EasySpin's table, after Stone (IAEA INDC(NDS)-0658 and 0650).", "lab_check": "For nuclei other than transition-metal guests' own, the method passed its check against 73 measured couplings of 45 centres: HSE06's median error in a coupling's size was 7%, with 65 within 30%. DD-PBE0's was 7%, r²SCAN's 10% and PBEsol's 19%. HSE06's median error in 16 measured quadrupole couplings' sizes was 8%, and 58 of 71 centres had the point group of their source's model. Signs weren't checked, and many of the measured values were read from abstracts or from others' tables. Another 8 measured centres have no finished calculation.", "known_error": "In tests in HSE06 on a few centres, the largest coupling of the atom with the most spin changed by up to 7% in a cell twice as large (5 centres, in SiC, AlN, Si₃N₄ and HfO₂), by up to 3% with a higher cutoff and finer grids (9 centres), and by under 1% when relaxed further (10). In the first two of those tests, weaker couplings changed by up to 11% and 6%. All of those were at the Γ point. For five more centres in smaller cells of InGaZnO₄, In₂O₃ and ZnO, three of them at a mean-value point, the higher cutoff and finer grids changed none by over 4%. In narrower gaps the spin reaches further, and the errors are larger: for Se⁺ in Si, in PBEsol, 512 sites on a mesh changed the nearest Si's coupling by about 20%, and a weaker one by over a factor of two. Each PAW file was tested on a few small radicals or free ions, against all-electron X2C in PySCF in the same functional, with the coupling's operator by our own code. Each isotope below has VASP's error in a for the worst test with s-like spin, and for the worst with pure p or d spin, whose a comes from polarisation alone, where there was such a test. Those errors are percentages of the all-electron HSE06 value, and a positive one lies on the side away from zero. With p or d spin, much of r²SCAN's and PBEsol's difference from HSE06 in a is this error in the core's treatment, so b and the atoms' spins compare the functionals more fairly. The field gradients weren't tested in that way. Quadrupole couplings of B, Zn, Ga, Ge and In may be somewhat off. Searching 61 defects again, with three times the random moves, found a lower state at 7 of their 183 stable charges (4%).", "definitions": "Couplings are for H = S·A·I, with the state's whole spin S, and include the sign of the isotope's magnetic moment. The isotropic part a is the contact term. The axial part b is half of the dipolar principal value of largest size, so an axial tensor has a + 2b along its axis and a − b across it. At g = 2, 28.0 MHz splits a line by 1 mT. Vzz is the electric field gradient's principal value of largest size, and η is |Vxx − Vyy|/|Vzz|. In the methods other than HSE06, b and Vzz are from the principal values whose axes lie nearest to HSE06's. An atom's spin is the net spin, in electrons, of all the space that is nearer to it than to any other atom, so a vacancy's is shared among its neighbours. The parts by angular momentum are those within its PAW sphere, which misses much of a diffuse orbital and can take in some of a neighbour's. Places are in Å from the defect's middle. They and the axes are in the Cartesian frame of the primitive cell below. A small v is a vacancy.", "notes": ["In the search this charge was never the lowest, at any Fermi level in the gap, so it would be seen only out of equilibrium, as after light or irradiation."], "structure_in_HSE06": {"in_words": "One C lies on a 3-fold site of B, with 3 N at 1.33 to 1.43 Å. One Mg lies between the sites, with 4 N at 1.88 to 2.23 Å. A 3-fold site of B is empty, 2.56 Å from the C and 1.08 Å from the Mg. Those two atoms are 2.75 Å apart.", "atoms_as_element_x_y_z_spin": ["C 1.67 0.03 0.46 0.45", "Mg -0.79 -0.04 -0.77 0.02", "N 0.56 -0.71 0.42 0.01", "N 2.90 -0.66 0.39 0.02", "N 1.64 1.45 0.34 0.01", "N -2.30 -0.77 0.08 0.00", "N -0.88 1.68 -0.01 0.00"]}, "spin_on_all_atoms_by_element": {"HSE06": {"B": 0.42, "C": 0.46, "Mg": 0.02, "N": 0.11}, "DD-PBE0": {"B": 0.41, "C": 0.46, "Mg": 0.02, "N": 0.11}, "r²SCAN": {"B": 0.45, "C": 0.45, "Mg": 0.02, "N": 0.08}, "PBEsol": {"B": 0.51, "C": 0.34, "Mg": 0.02, "N": 0.14}}, "isotopes": {"¹³C": {"I": "1/2", "γ/2π_MHz/T": 10.708, "natural_abundance_percent": 1.07, "tests_on_radicals": {"with s-like spin": {"all_electron_a_in_HSE06_MHz": 288, "VASP's_error_percent": {"HSE06": 1, "r²SCAN": 9, "PBEsol": 5}}, "with pure p spin": {"all_electron_a_in_HSE06_MHz": 83.2, "VASP's_error_percent": {"HSE06": 5, "r²SCAN": 40, "PBEsol": 19}}, "VASP's_error_in_b_in_HSE06_percent": 3}}, "²⁵Mg": {"I": "5/2", "γ/2π_MHz/T": -2.608, "Q_barn": 0.199, "natural_abundance_percent": 10.0, "tests_on_radicals": {"with s-like spin": {"all_electron_a_in_HSE06_MHz": -177, "VASP's_error_percent": {"HSE06": 0, "r²SCAN": -6, "PBEsol": 0}}, "VASP's_error_in_b_in_HSE06_percent": 1}}, "¹¹B": {"I": "3/2", "γ/2π_MHz/T": 13.663, "Q_barn": 0.04059, "natural_abundance_percent": 80.1, "tests_on_radicals": {"with s-like spin": {"all_electron_a_in_HSE06_MHz": 375, "VASP's_error_percent": {"HSE06": 1, "r²SCAN": 2, "PBEsol": 4}}, "with pure p spin": {"all_electron_a_in_HSE06_MHz": -22.0, "VASP's_error_percent": {"HSE06": 99, "r²SCAN": -81, "PBEsol": 5}}, "VASP's_error_in_b_in_HSE06_percent": 2}}, "¹⁴N": {"I": "1", "γ/2π_MHz/T": 3.078, "Q_barn": 0.02044, "natural_abundance_percent": 99.632, "tests_on_radicals": {"with s-like spin": {"all_electron_a_in_HSE06_MHz": 127, "VASP's_error_percent": {"HSE06": 2, "r²SCAN": 13, "PBEsol": 5}}, "with pure p spin": {"all_electron_a_in_HSE06_MHz": 26.2, "VASP's_error_percent": {"HSE06": 6, "r²SCAN": 67, "PBEsol": 22}}, "VASP's_error_in_b_in_HSE06_percent": 3}}}, "about_the_shells": "No symmetry was imposed on the runs. The approximate point group has those of the crystal's operations that keep the nearby atoms within 0.07 Å (0.2 Å in a flexible network, if its bonds match), and the main spins and their couplings within 15%, in HSE06 or on a mesh if one was run. Spins and tensors are averaged over it, since the supercell and its k-point often have less symmetry than the defect. Where they split like nuclei by more than that, the group found is too low. A shell is the nuclei of one element that lie about as far from the defect's middle and whose principal values match within about 5% of the largest, by symmetry or by chance. Its values are their mean, and its place, neighbours and axis are those of one of them. Only the defect's own atoms, those with the most spin and the most strongly coupled are given, and none that lies nearly as close to the defect's image in the next cell. The values are for one frozen structure, whose spin can be gathered on fewer atoms than ESR finds. A real centre that hops or tunnels between like distortions shows their average, and one on another of the host's sites may differ.", "approximate_point_group": "C1", "shells": [{"nucleus": "¹³C", "count": 1, "role": "the defect's own and the one with the most spin in HSE06", "place_Å": "1.67 0.03 0.46", "neighbours": "3 N at 1.33 to 1.43 Å", "spin_on_each_atom": {"HSE06": 0.455, "DD-PBE0": 0.462, "r²SCAN": 0.454, "PBEsol": 0.336}, "spin_in_its_sphere_in_HSE06": {"s": 0.022, "p": 0.288}, "isotropic_a_MHz": {"HSE06": 86.3, "DD-PBE0": 87.7, "r²SCAN": 124, "PBEsol": 48.2}, "core's_part_of_a_in_HSE06_MHz": -68.1, "axial_b_MHz": {"HSE06": 55.9, "DD-PBE0": 56.7, "r²SCAN": 58.2, "PBEsol": 41.5}, "principal_values_in_HSE06_MHz": [198, 30.6, 30.2], "axis_of_b_in_HSE06": "0.02 0.04 1.00"}, {"nucleus": "²⁵Mg", "count": 1, "role": "the defect's own", "place_Å": "-0.79 -0.04 -0.77", "from_the_nearest_atom_with_the_most_spin_Å": 2.75, "neighbours": "4 N at 1.88 to 2.23 Å", "spin_on_each_atom": {"HSE06": 0.023, "DD-PBE0": 0.023, "r²SCAN": 0.022, "PBEsol": 0.024}, "spin_in_its_sphere_in_HSE06": {"s": 0.003, "p": 0.004, "d": 0.001}, "isotropic_a_MHz": {"HSE06": -6.3, "DD-PBE0": -6.3, "r²SCAN": -5.89, "PBEsol": -5.72}, "axial_b_MHz": {"HSE06": -0.62, "DD-PBE0": -0.62, "r²SCAN": -0.62, "PBEsol": -0.59}, "principal_values_in_HSE06_MHz": [-7.53, -5.73, -5.63], "axis_of_b_in_HSE06": "-0.56 0.83 0.09", "quadrupole_coupling_eQVzz/h_MHz": {"HSE06": 9.08, "DD-PBE0": 9.06, "r²SCAN": 9.32, "PBEsol": 9.09}, "η_in_HSE06": 0.64}, {"nucleus": "¹¹B", "count": 1, "place_Å": "0.43 -2.10 0.39", "from_the_nearest_atom_with_the_most_spin_Å": 2.46, "neighbours": "3 N at 1.40 to 1.49 Å", "spin_on_each_atom": {"HSE06": 0.113, "DD-PBE0": 0.114, "r²SCAN": 0.113, "PBEsol": 0.094}, "spin_in_its_sphere_in_HSE06": {"s": 0.004, "p": 0.06}, "isotropic_a_MHz": {"HSE06": 7.74, "DD-PBE0": 8.14, "r²SCAN": 16.8, "PBEsol": 4.73}, "core's_part_of_a_in_HSE06_MHz": -11.6, "axial_b_MHz": {"HSE06": 7.57, "DD-PBE0": 7.63, "r²SCAN": 7.79, "PBEsol": 6.4}, "principal_values_in_HSE06_MHz": [22.9, 1.11, -0.77], "axis_of_b_in_HSE06": "-0.03 -0.04 1.00", "quadrupole_coupling_eQVzz/h_MHz": {"HSE06": 2.93, "DD-PBE0": 2.95, "r²SCAN": 2.94, "PBEsol": 2.8}, "η_in_HSE06": 0.34}, {"nucleus": "¹¹B", "count": 1, "place_Å": "2.86 2.20 0.34", "from_the_nearest_atom_with_the_most_spin_Å": 2.48, "neighbours": "3 N at 1.44 to 1.46 Å", "spin_on_each_atom": {"HSE06": 0.044, "DD-PBE0": 0.044, "r²SCAN": 0.045, "PBEsol": 0.044}, "spin_in_its_sphere_in_HSE06": {"s": 0.002, "p": 0.024}, "isotropic_a_MHz": {"HSE06": 3.74, "DD-PBE0": 3.89, "r²SCAN": 6.93, "PBEsol": 2.78}, "core's_part_of_a_in_HSE06_MHz": -4.71, "axial_b_MHz": {"HSE06": 2.81, "DD-PBE0": 2.79, "r²SCAN": 2.89, "PBEsol": 2.99}, "principal_values_in_HSE06_MHz": [9.35, 1.75, 0.12], "axis_of_b_in_HSE06": "-0.04 -0.05 1.00", "quadrupole_coupling_eQVzz/h_MHz": {"HSE06": 3.35, "DD-PBE0": 3.38, "r²SCAN": 3.38, "PBEsol": 3.07}, "η_in_HSE06": 0.1}, {"nucleus": "¹¹B", "count": 1, "place_Å": "0.36 2.25 0.26", "from_the_nearest_atom_with_the_most_spin_Å": 2.59, "neighbours": "3 N at 1.38 to 1.51 Å", "spin_on_each_atom": {"HSE06": 0.035, "DD-PBE0": 0.035, "r²SCAN": 0.037, "PBEsol": 0.035}, "spin_in_its_sphere_in_HSE06": {"s": 0.001, "p": 0.018}, "isotropic_a_MHz": {"HSE06": 2.9, "DD-PBE0": 2.99, "r²SCAN": 5.41, "PBEsol": 2.03}, "core's_part_of_a_in_HSE06_MHz": -3.33, "axial_b_MHz": {"HSE06": 1.97, "DD-PBE0": 1.94, "r²SCAN": 2.09, "PBEsol": 2.12}, "principal_values_in_HSE06_MHz": [6.83, 1.68, 0.18], "axis_of_b_in_HSE06": "-0.22 -0.11 0.97", "quadrupole_coupling_eQVzz/h_MHz": {"HSE06": 3.36, "DD-PBE0": 3.38, "r²SCAN": 3.38, "PBEsol": 3.08}, "η_in_HSE06": 0.47}, {"nucleus": "¹⁴N", "count": 1, "place_Å": "1.64 1.45 0.34", "from_the_nearest_atom_with_the_most_spin_Å": 1.43, "neighbours": "1 C at 1.43 Å and 2 B at 1.44 to 1.51 Å", "spin_on_each_atom": {"HSE06": 0.012, "DD-PBE0": 0.011, "r²SCAN": 0.007, "PBEsol": 0.017}, "spin_in_its_sphere_in_HSE06": {"s": -0.002, "p": -0.014}, "isotropic_a_MHz": {"HSE06": -5.79, "DD-PBE0": -5.95, "r²SCAN": -4.39, "PBEsol": -3.64}, "core's_part_of_a_in_HSE06_MHz": 0.86, "axial_b_MHz": {"HSE06": 0.38, "DD-PBE0": 0.38, "r²SCAN": 0.41, "PBEsol": 0.47}, "principal_values_in_HSE06_MHz": [-6.26, -6.06, -5.03], "axis_of_b_in_HSE06": "0.06 -0.06 1.00", "quadrupole_coupling_eQVzz/h_MHz": {"HSE06": 2.33, "DD-PBE0": 2.33, "r²SCAN": 2.37, "PBEsol": 2.22}, "η_in_HSE06": 0.2}, {"nucleus": "¹⁴N", "count": 1, "place_Å": "2.90 -0.66 0.39", "from_the_nearest_atom_with_the_most_spin_Å": 1.41, "neighbours": "1 C at 1.41 Å and 2 B at 1.43 to 1.46 Å", "spin_on_each_atom": {"HSE06": 0.017, "DD-PBE0": 0.017, "r²SCAN": 0.013, "PBEsol": 0.019}, "spin_in_its_sphere_in_HSE06": {"s": -0.002, "p": -0.008}, "isotropic_a_MHz": {"HSE06": -3.96, "DD-PBE0": -4.09, "r²SCAN": -2.36, "PBEsol": -2.43}, "core's_part_of_a_in_HSE06_MHz": 0.4, "axial_b_MHz": {"HSE06": 0.65, "DD-PBE0": 0.66, "r²SCAN": 0.62, "PBEsol": 0.63}, "principal_values_in_HSE06_MHz": [-4.69, -4.53, -2.67], "axis_of_b_in_HSE06": "-0.21 0.13 0.97", "quadrupole_coupling_eQVzz/h_MHz": {"HSE06": 1.85, "DD-PBE0": 1.85, "r²SCAN": 1.88, "PBEsol": 1.75}, "η_in_HSE06": 0.22}, {"nucleus": "¹¹B", "count": 1, "place_Å": "4.14 0.05 0.34", "from_the_nearest_atom_with_the_most_spin_Å": 2.47, "neighbours": "3 N at 1.43 to 1.44 Å", "spin_on_each_atom": {"HSE06": 0.026, "DD-PBE0": 0.026, "r²SCAN": 0.026, "PBEsol": 0.02}, "spin_in_its_sphere_in_HSE06": {"s": 0.001, "p": 0.014}, "isotropic_a_MHz": {"HSE06": 1.67, "DD-PBE0": 1.77, "r²SCAN": 3.1, "PBEsol": 0.7}, "core's_part_of_a_in_HSE06_MHz": -2.65, "axial_b_MHz": {"HSE06": 1.42, "DD-PBE0": 1.42, "r²SCAN": 1.39, "PBEsol": 1.1}, "principal_values_in_HSE06_MHz": [4.5, 1.12, -0.61], "axis_of_b_in_HSE06": "0.03 0.05 1.00", "quadrupole_coupling_eQVzz/h_MHz": {"HSE06": 3.54, "DD-PBE0": 3.56, "r²SCAN": 3.58, "PBEsol": 3.3}, "η_in_HSE06": 0.01}], "agreement_between_methods": {"about": "Each is against HSE06. The overlap is 1 − Σ|s − s′|/Σ(|s| + |s′|) over all atoms, and is 1 where their spins are the same. The counts and the mean are over the shells above that have a principal value of 5 MHz or more in HSE06, and the mean is of the changes' sizes, in the principal value whose axis lies nearest to that of HSE06's largest. DD-PBE0 has nearly HSE06's share of exact exchange in this host, so their agreement is little test.", "DD-PBE0": {"overlap_of_the_atoms'_spins": 0.99, "shells_with_the_same_sign_of_a": "6 of 6", "same_strongest_shell": true, "mean_change_in_the_largest_principal_value_percent": 1}, "r²SCAN": {"overlap_of_the_atoms'_spins": 0.97, "shells_with_the_same_sign_of_a": "6 of 6", "same_strongest_shell": true, "mean_change_in_the_largest_principal_value_percent": 28}, "PBEsol": {"overlap_of_the_atoms'_spins": 0.85, "shells_with_the_same_sign_of_a": "6 of 6", "same_strongest_shell": true, "mean_change_in_the_largest_principal_value_percent": 19}}, "host_crystal": {"space_group": "P6_3/mmc", "primitive_cell_Å": ["2.5040 0.0000 0.0000", "-1.2520 2.1685 0.0000", "0.0000 0.0000 6.6610"], "supercell_matrix": [[-2, 3, -1], [-2, 3, 1], [5, 3, -1]], "nearest_image_Å": 12.8}, "run_times": ["a rough start in PBEsol or PBEsol+U, an HSE06 relaxation, and the couplings in HSE06 and then in the three other methods, in VASP (168 atoms): 2,965 s on 16 vCPUs (AMD EPYC)."]}